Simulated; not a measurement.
{"material": "amorphous SiO₂/largely crystalline HfO₂ with an oxide layer of 75% Dy and 25% Y", "family": "dipole layers between amorphous silica and largely crystalline hafnia", "design": {"dopant": "Y", "codopant": "Dy", "share": 75}, "added_cations_1e14_per_cm2": {"Dy": 5.44, "Y": 1.81}, "method": "Learned potentials made this structure. NEP89 quenched the two films, and PET-MAD relaxed them, and then, with every mass set to 25 u, melted the middle of the stack at 5000 K, held it at 3200 K for 4.5 ps, cooled it to 1400 K in 9 ps and then to 100 K, and relaxed it. r²SCAN in our DFT code at 500 eV (PAW, Γ point, dipole correction) then relaxed it for up to 12 steps, towards 0.12 eV/Å. Atoms tagged 0 stayed where the potentials put them, and those tagged 2 moved as one body. The undoped stacks' and crystalline oxides' values were calculated beforehand in our DFT code, with the same PAW files. A threshold shift is the vacuum step of a blank, which is the same stack with a layer of HfO₂, less this stack's. The learned potential is poor for open 4f shells, so it melted Y in place of Dy, and only the DFT relaxation tells the two apart. There Dy is trivalent, with its 4f electrons held in the core, so their levels are left out of the gap.", "check_against_measurements": "This method missed its check: for six elements, differences between mean shifts were 0.32 V off, where 0.25 was allowed and predicting no change gives 0.44. That supports a large change's direction, and not its size. The other quantities are unchecked. Measured with Dy alone, in other stacks: about −0.25 V from a 1 nm cap, of which an unknown share reached the interface (Van Elshocht et al., Journal of Vacuum Science and Technology B 27, 209, 2009). Measured with Y alone, in other stacks: −0.14 V for 0.1 nm of its oxide, and −0.22 V for 0.7 nm (Zheng et al., IEEE Transactions on Electron Devices, 2022).", "limits": "There is no silicon channel, gate metal or fixed charge, and the layer was put at the interface by hand. The potentials have no explicit long-range electrostatics. PET-MAD's energies favour large dipoles more than r²SCAN's do, so it probably exaggerates differences between layers. The slab's free faces can set its gap. The melt's height is fixed by an assumed volume for each oxide, which the added thickness mostly repeats.", "note": "This is one small glass. Its step scatters from glass to glass by 0.6 to 1.2 V, depending on the layer, so only the mean of many is a prediction. A state's shares are as our DFT code divides it among the atoms, and another division would give other shares.", "caution": "Some of these results are doubtful; see the notes after them.", "zero_of_the_shifts": "The blank only adds HfO₂ to HfO₂, which should shift nothing, yet its vacuum step lies 0.26 ± 0.05 V from that of the stack with no layer, for an unknown cause. So the zero of these shifts is unsure by about that much, and those from the blank were mostly more negative than the measured ones.", "threshold_shift_of_all_cells_V": {"mean": -0.321, "standard_error": 0.068, "cells": 128, "mean_from_the_stack_with_no_layer": -0.056}, "r2SCAN": {"vacuum_step_hafnia_less_silica_eV": -1.1, "slab_gap_eV": 4.338, "highest_filled_state_shares": {"O": 0.95, "Si": 0.0, "Hf": 0.03, "Dy": 0.01, "Y": 0.0}, "lowest_empty_state_shares": {"O": 0.4, "Si": 0.0, "Hf": 0.6, "Dy": 0.0, "Y": 0.0}, "threshold_shift_V": -0.19, "largest_force_left_eV_per_angstrom": 0.94, "dopants": {"Dy": {"effective_coordination_number": 5.07, "oxygen_bond_angstrom": 2.259, "share_of_its_oxygens_on_Si": 0.44, "share_of_its_oxygens_on_Hf": 0.52}, "Y": {"effective_coordination_number": 4.72, "oxygen_bond_angstrom": 2.259, "share_of_its_oxygens_on_Si": 0.7, "share_of_its_oxygens_on_Hf": 0.2}}, "Si_O_Si_bridges": 41, "oxygens_on_one_Si": 14, "O_O_bonds": 0}, "structure_from_the_learned_potentials": {"cell_angstrom": [10.5, 10.5, 29.0], "elements": "O Si O Si O O O Si Si Si Si O O O O O O O Si O O O O O O O O Si Si O O O Si Si Si Si O O O O O Si O Si Si O O Si O O O Si Si Si O O Si O O O O O O O O O O Si Si O O Si O O O Hf Hf O O O O Hf Hf O O Hf O O O Hf Hf O Hf O O O O O O Hf Hf Hf O Hf Hf O O O O O O O O O Hf Hf Hf O O O O Hf Hf O O O Hf O O Hf O Hf Hf O Hf O O O O Hf O O O O O O Dy Y O Dy O Dy O O O O Dy O Dy Y O O O Dy", "tags": "00011100100010000111001100100010110000110000111000011111110011111011111012211122112222122111112111222211121111111112222122222211112121212212222211111111111111111111", "positions_angstrom": [[5.39, 8.342, 5.794], [2.246, 3.444, 5.878], [2.34, 6.485, 7.862], [0.429, 8.668, 11.15], [6.595, 5.229, 10.756], [7.686, 0.199, 10.152], [1.194, 2.421, 5.16], [0.856, 8.887, 6.376], [7.777, 4.423, 10.084], [4.861, 2.137, 6.492], [2.404, 6.354, 6.232], [0.125, 1.775, 7.485], [9.743, 8.924, 10.059], [1.341, 10.381, 5.938], [5.27, 7.155, 8.109], [6.27, 3.005, 6.504], [5.158, 4.375, 8.352], [3.389, 3.69, 10.229], [1.308, 1.176, 11.25], [8.644, 1.209, 13.488], [3.773, 2.955, 5.585], [7.704, 4.504, 8.388], [5.968, 3.742, 14.032], [0.641, 1.411, 14.572], [3.962, 6.274, 5.864], [1.108, 8.76, 7.974], [1.809, 8.113, 10.353], [6.443, 4.4, 7.357], [5.823, 9.786, 6.407], [7.312, 9.922, 5.818], [0.264, 2.144, 12.03], [1.628, 7.661, 5.638], [3.353, 0.111, 13.187], [6.92, 1.54, 10.631], [0.986, 2.712, 8.465], [5.941, 8.342, 8.965], [6.418, 5.698, 6.365], [5.719, 9.681, 8.036], [0.729, 10.199, 11.538], [10.402, 7.742, 12.344], [4.353, 1.982, 8.043], [0.433, 1.247, 5.982], [5.031, 0.62, 5.934], [8.786, 10.09, 6.371], [6.798, 4.969, 14.701], [5.42, 8.71, 10.468], [4.396, 9.511, 12.623], [1.553, 7.498, 8.875], [9.752, 8.802, 6.108], [9.444, 0.815, 5.519], [1.853, 4.984, 5.542], [2.882, 4.577, 11.588], [0.156, 5.188, 10.041], [10.046, 2.03, 13.504], [2.764, 1.049, 11.973], [2.644, 3.753, 12.943], [5.805, 9.53, 11.858], [5.581, 2.236, 10.102], [0.121, 3.906, 9.112], [8.699, 10.322, 7.986], [7.541, 8.194, 9.112], [4.139, 1.189, 14.138], [2.254, 9.763, 13.993], [0.258, 6.528, 9.184], [1.441, 1.722, 9.712], [2.088, 3.343, 7.476], [1.278, 5.102, 11.219], [8.472, 9.518, 9.344], [4.539, 3.127, 9.22], [7.92, 2.828, 10.632], [6.235, 0.684, 11.952], [5.295, 6.881, 6.507], [10.086, 6.034, 15.234], [7.853, 0.717, 23.836], [7.525, 9.467, 22.023], [5.02, 6.186, 19.712], [7.402, 4.297, 18.244], [9.009, 5.632, 17.781], [10.294, 0.722, 23.785], [4.997, 9.474, 21.826], [3.835, 7.98, 19.591], [2.019, 4.302, 18.265], [1.163, 4.217, 22.311], [2.602, 4.216, 23.838], [5.044, 7.722, 23.785], [8.999, 5.968, 23.411], [6.199, 2.531, 18.057], [7.853, 4.217, 23.84], [2.276, 2.467, 22.024], [9.866, 2.455, 19.605], [9.719, 7.447, 16.635], [0.792, 2.532, 18.222], [1.331, 9.928, 15.708], [6.331, 0.728, 20.191], [2.603, 0.716, 23.838], [0.921, 6.081, 18.057], [6.274, 9.412, 17.992], [2.399, 0.911, 16.556], [7.525, 2.469, 22.024], [3.748, 5.967, 23.412], [3.749, 9.466, 23.411], [6.413, 4.219, 22.313], [1.752, 4.013, 16.299], [10.068, 6.005, 19.594], [10.403, 9.46, 19.685], [2.275, 9.467, 22.023], [9.428, 8.029, 18.653], [1.212, 8.015, 16.361], [9.172, 5.12, 10.739], [0.865, 4.35, 20.062], [3.949, 0.489, 19.381], [5.938, 4.241, 20.074], [8.746, 4.242, 19.863], [9.861, 9.652, 15.866], [5.089, 2.302, 19.685], [1.162, 0.718, 22.312], [8.999, 2.468, 23.413], [10.294, 4.223, 23.782], [10.248, 2.474, 21.827], [6.298, 7.694, 20.253], [7.854, 7.717, 23.837], [1.163, 7.718, 22.31], [8.998, 9.467, 23.412], [2.603, 7.716, 23.836], [10.247, 9.477, 21.826], [10.247, 5.976, 21.826], [5.268, 9.423, 19.676], [7.757, 5.548, 13.478], [0.962, 0.833, 20.21], [2.445, 7.635, 18.056], [2.275, 5.966, 22.023], [2.227, 1.042, 18.543], [6.413, 7.718, 22.312], [3.329, 2.876, 18.88], [6.412, 0.717, 22.311], [6.174, 5.974, 18.076], [7.526, 5.967, 22.025], [10.294, 7.722, 23.782], [3.416, 5.707, 18.574], [3.748, 2.466, 23.413], [4.998, 2.473, 21.829], [5.043, 4.222, 23.784], [5.044, 0.719, 23.784], [4.997, 5.976, 21.828], [5.738, 6.212, 14.821], [9.872, 3.578, 14.007], [2.495, 2.667, 14.757], [5.835, 6.359, 12.403], [9.108, 0.53, 19.258], [7.495, 0.717, 17.671], [6.851, 8.629, 12.675], [6.321, 1.7, 14.037], [7.964, 7.896, 15.769], [0.871, 7.649, 20.231], [8.775, 2.743, 17.771], [3.875, 5.804, 11.801], [9.904, 4.078, 16.188], [3.832, 8.088, 16.828], [9.88, 5.704, 13.114], [8.319, 9.542, 14.352], [1.478, 9.594, 18.364], [7.541, 4.408, 16.037], [7.033, 0.337, 15.53], [5.908, 7.591, 16.582]]}, "structure_after_r2SCAN": {"cell_angstrom": [10.5, 10.5, 29.0], "elements": "O Si O Si O O O Si Si Si Si O O O O O O O Si O O O O O O O O Si Si O O O Si Si Si Si O O O O O Si O Si Si O O Si O O O Si Si Si O O Si O O O O O O O O O O Si Si O O Si O O O Hf Hf O O O O Hf Hf O O Hf O O O Hf Hf O Hf O O O O O O Hf Hf Hf O Hf Hf O O O O O O O O O Hf Hf Hf O O O O Hf Hf O O O Hf O O Hf O Hf Hf O Hf O O O O Hf O O O O O O Dy Y O Dy O Dy O O O O Dy O Dy Y O O O Dy", "tags": "00011100100010000111001100100010110000110000111000011111110011111011111012211122112222122111112111222211121111111112222122222211112121212212222211111111111111111111", "positions_angstrom": [[5.39, 8.342, 5.794], [2.246, 3.444, 5.878], [2.34, 6.485, 7.862], [0.461, 8.831, 11.139], [6.575, 5.39, 10.644], [7.66, 0.279, 10.065], [1.194, 2.421, 5.16], [0.856, 8.887, 6.376], [7.758, 4.516, 10.069], [4.861, 2.137, 6.492], [2.404, 6.354, 6.232], [0.125, 1.775, 7.485], [9.745, 9.034, 10.081], [1.341, 10.381, 5.938], [5.27, 7.155, 8.109], [6.27, 3.005, 6.504], [5.158, 4.375, 8.352], [3.346, 3.769, 10.117], [1.585, 1.245, 11.15], [9.094, 1.448, 13.355], [3.773, 2.955, 5.585], [7.704, 4.504, 8.388], [5.591, 3.778, 14.603], [0.926, 2.287, 14.63], [3.962, 6.274, 5.864], [1.108, 8.76, 7.974], [1.766, 8.125, 10.364], [6.443, 4.4, 7.357], [5.823, 9.786, 6.407], [7.312, 9.922, 5.818], [0.705, 2.322, 11.956], [1.628, 7.661, 5.638], [3.622, 0.304, 13.055], [6.916, 1.613, 10.581], [0.986, 2.712, 8.465], [5.941, 8.342, 8.965], [6.418, 5.698, 6.365], [5.719, 9.681, 8.036], [0.853, 10.346, 11.46], [10.312, 8.13, 12.438], [4.353, 1.982, 8.043], [0.433, 1.247, 5.982], [5.031, 0.62, 5.934], [8.786, 10.09, 6.371], [6.647, 5.079, 14.67], [5.469, 8.744, 10.489], [4.577, 9.516, 12.698], [1.553, 7.498, 8.875], [9.752, 8.802, 6.108], [9.444, 0.815, 5.519], [1.853, 4.984, 5.542], [2.906, 4.717, 11.438], [0.155, 5.21, 10.018], [10.399, 2.435, 13.36], [3.108, 1.015, 11.66], [2.915, 3.851, 12.766], [5.95, 9.604, 11.857], [5.545, 2.284, 10.121], [0.121, 3.906, 9.112], [8.699, 10.322, 7.986], [7.549, 8.215, 9.115], [4.55, 1.371, 13.846], [2.353, 10.314, 13.895], [0.234, 6.546, 9.141], [1.577, 1.709, 9.598], [2.088, 3.343, 7.476], [1.309, 5.193, 11.147], [8.457, 9.551, 9.342], [4.512, 3.141, 9.194], [7.875, 2.926, 10.655], [6.373, 0.762, 11.944], [5.295, 6.881, 6.507], [10.55, 6.182, 14.944], [8.44, 1.149, 23.42], [8.112, 9.899, 21.606], [5.618, 6.633, 19.266], [7.934, 4.668, 17.831], [9.573, 5.918, 17.409], [10.881, 1.154, 23.369], [5.584, 9.906, 21.41], [4.42, 8.443, 19.107], [2.6, 4.772, 17.939], [1.75, 4.649, 21.895], [3.19, 4.648, 23.421], [5.631, 8.154, 23.368], [9.586, 6.399, 22.995], [6.799, 2.821, 17.64], [8.44, 4.649, 23.424], [2.863, 2.899, 21.607], [10.396, 2.837, 19.216], [10.199, 7.582, 16.308], [1.33, 2.998, 17.858], [1.56, 10.437, 15.675], [6.92, 1.136, 19.796], [3.19, 1.148, 23.421], [1.458, 6.515, 17.695], [6.884, 9.774, 17.606], [2.909, 1.383, 16.24], [8.113, 2.901, 21.608], [4.335, 6.399, 22.996], [4.336, 9.898, 22.995], [7.0, 4.651, 21.896], [2.346, 4.505, 16.006], [10.613, 6.392, 19.236], [10.932, 9.836, 19.276], [2.862, 9.899, 21.607], [9.936, 8.337, 18.34], [1.53, 8.444, 16.005], [9.164, 5.194, 10.705], [1.456, 4.796, 19.705], [4.542, 0.913, 18.951], [6.508, 4.664, 19.606], [9.312, 4.604, 19.49], [10.072, 10.316, 15.784], [5.691, 2.694, 19.254], [1.749, 1.149, 21.896], [9.586, 2.9, 22.997], [10.881, 4.655, 23.365], [10.835, 2.906, 21.411], [6.872, 8.127, 19.849], [8.441, 8.149, 23.42], [1.75, 8.15, 21.893], [9.586, 9.899, 22.996], [3.19, 8.148, 23.419], [10.834, 9.908, 21.409], [10.834, 6.408, 21.41], [5.867, 9.858, 19.276], [7.433, 5.321, 13.212], [1.524, 1.225, 19.802], [2.977, 8.059, 17.639], [2.862, 6.398, 21.606], [2.808, 1.522, 18.203], [7.0, 8.149, 21.895], [3.915, 3.312, 18.483], [6.999, 1.149, 21.894], [6.759, 6.462, 17.642], [8.113, 6.398, 21.609], [10.881, 8.154, 23.366], [3.987, 6.177, 18.156], [4.335, 2.898, 22.997], [5.585, 2.905, 21.412], [5.63, 4.653, 23.368], [5.631, 1.151, 23.367], [5.584, 6.408, 21.411], [5.788, 6.466, 14.681], [9.882, 3.949, 13.6], [3.371, 3.138, 14.661], [5.759, 6.576, 12.251], [9.661, 0.906, 18.874], [8.173, 1.0, 17.174], [7.09, 8.722, 12.551], [6.7, 1.959, 13.887], [8.54, 8.049, 15.245], [1.487, 8.093, 19.81], [9.322, 3.088, 17.374], [3.858, 5.982, 11.582], [10.612, 4.141, 15.783], [4.291, 8.528, 16.358], [9.537, 6.029, 13.093], [8.848, 9.779, 13.945], [1.958, 10.066, 17.884], [7.788, 4.692, 15.735], [7.292, 0.401, 15.118], [6.393, 8.104, 16.117]]}, "notes_on_the_results": {"known_limit": "Where our DFT code holds a lanthanide's 4f shell in the core, it uses pslibrary's PAW files with an added f projector. That projector was set by agreement with VASP, so a repeat in VASP isn't wholly independent. "}, "run_times": ["melt and quench of 2 cells with the learned potential PET-MAD, 64 runs (164 atoms): 2,912 to 4,964 s each on 4 vCPUs (AMD EPYC, Intel Xeon).", "r²SCAN relaxation in our DFT code, 128 runs (164 atoms): 131 to 1,145 s each on 16 vCPUs (AMD EPYC, Intel Xeon).", "HSE06 single point in our DFT code, 4 runs (164 atoms): 548 to 1,209 s each on 16 vCPUs (AMD EPYC, Intel Xeon)."]}